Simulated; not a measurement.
{"formula": "Na4Sn4(C2O4)3F6", "space_group": "P-1", "property": "effective masses", "method": {"name": "r²SCAN without spin–orbit coupling or phonons, as the bare bands' conductivity masses, averaged over each edge's carriers at 300 K", "program": "The DFT code and BoltzTraP2 26.3.1"}, "notes": ["A carrier's mass is the harmonic mean over directions.", "The distance to the next band is the least at one k-point, among the states within 0.1 eV of the edge.", "Values are capped at 50 mₑ. A heavier mass is only rough, and the interpolation's noise can make it far too light.", "Coordinates of k are in the reciprocal axes of the conventional cell.", "The remaining notes are on the crystal's structure and ground state.", "The gap in r²SCAN is typically 20 to 30% too narrow, by our tests."], "caution": "Some of these results are doubtful; see the notes after them.", "values": {"electron_mass_mₑ": 5.1, "electron_masses_by_direction_mₑ": {"at 6° from a": 2.5, "at 14° from [1−1−1]": 7.6, "at 9° from [01−1]": 15}, "electron_density_of_states_mass_mₑ": 6.4, "effective_density_of_conduction_states_at_300_K_per_cm3": 4.1e+20, "conduction_bottom_at": "zone-boundary point k = (0.5, 0, 0.5)", "distance_to_the_next_conduction_band_eV": 0.09, "hole_mass_mₑ": 3.0, "hole_masses_by_direction_mₑ": {"at 8° from [110]": 1.2, "at 25° from the normal to the bc plane": 5.7, "normal to the ab plane": "over 50"}, "hole_density_of_states_mass_mₑ": 5.6, "effective_density_of_valence_states_at_300_K_per_cm3": 3.3e+20, "valence_top_at": "zone-boundary point k = (0, 0.5, 0.5)", "distance_to_the_next_valence_band_eV": 0.4}, "structure": {"cell": {"a": 5.979, "b": 8.754, "c": 9.195, "alpha": 68.66, "beta": 81.16, "gamma": 83.06}, "sites": [["Na", "2i", 0.1471, 0.2584, 0.129], ["Na", "2i", 0.2815, 0.9498, 0.9295], ["Sn", "2i", 0.1512, 0.4276, 0.6889], ["Sn", "2i", 0.1723, 0.8586, 0.3695], ["C", "2i", 0.4041, 0.5023, 0.2209], ["C", "2i", 0.4038, 0.6038, 0.8393], ["C", "2i", 0.4164, 0.0774, 0.483], ["O", "2i", 0.2057, 0.4792, 0.2104], ["O", "2i", 0.2019, 0.578, 0.8286], ["O", "2i", 0.2483, 0.0791, 0.4133], ["O", "2i", 0.4575, 0.1897, 0.5252], ["O", "2i", 0.4639, 0.6026, 0.274], ["O", "2i", 0.4548, 0.7025, 0.8941], ["F", "2i", 0.0663, 0.9588, 0.7512], ["F", "2i", 0.1108, 0.2253, 0.8946], ["F", "2i", 0.3644, 0.9645, 0.1568]], "relaxed_in": "r²SCAN", "starting_structure": "a measured one from the Crystallography Open Database"}, "ground_state": {"method": "r²SCAN", "program": "dft", "energy_above_hull_meV_per_atom": 114, "magnetic_order": "none"}, "notes_on_the_results": {"notes": ["The conduction band comes within 0.02 eV of its bottom at the zone-boundary point k = (0, 0.5, 0.5) too.", "Holes, whose edge lies at the zone-boundary point k = (0, 0.5, 0.5): 1.24 mₑ at 8° from [110], 5.67 at 25° from the normal to the bc plane and 180 normal to the ab plane, with a harmonic mean of 3.04. Their density-of-states mass, with all bands and valleys, is 5.61 mₑ. At the edge's own wavevector, the next band lies 0.56 eV lower. Among the states within 0.1 eV of the edge, that vertical distance falls to about 0.40 eV."], "on_the_method": {"known_error": "We have no test on bands as narrow as its electrons' and holes', whose masses depend strongly on the functional, and whose real carriers often hop as small polarons."}}, "run_times": {"this_property": ["r²SCAN single point with band energies, 6 runs (32 atoms, 24 k-points): from 8 s (bands at 1 k-point) to 39 s (bands at 320 k-points) on 16 vCPUs (AMD EPYC), summing to 2.7 min.", "BoltzTraP2, band interpolation and Boltzmann transport (32 atoms, 5 bands, 583 irreducible k-points): 6 s on 4 vCPUs (AMD EPYC).", "Together these used 43 vCPU-minutes."]}}